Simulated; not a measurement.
{"formula": "FeCo", "space_group": "P-3m1", "property": "relaxed structure and formation energy", "method": {"name": "r²SCAN", "program": "dft", "known_error": "On magnetic metals in our tests, it missed measured formation enthalpies by 0.08 eV per atom and volumes by 2% on average. Its competing phases and elements may have used any of our builds. Put on one zero, their energies agreed within 0.13 meV per atom in nine of ten, but about one magnetic run in fifty ended in another state."}, "notes": ["A learned potential took the relaxation's first steps, and DFT finished it. No distortion of lower symmetry was looked for, except any that an order of spins or orbitals brings, so the crystal may be unstable against one.", "The hull is built from a list of measured and predicted phases of these elements, in the same method. Most of those were relaxed by a learned potential and then loosely by DFT, which in a few left the potential's cell as it was.", "In our tests the cohesive energies of 22 transition metals missed by 0.4 eV per atom on average, and a compound carries its elements' errors in proportion.", "The states at the Fermi level are averaged over about 0.1 eV.", "A label such as Fe1 counts that element's sites, in the structure's order.", "The formation energy is relative to ferromagnetic bcc Fe and ferromagnetic fcc Co (lower in r²SCAN than its usual form).", "r²SCAN puts the magnetic metals Cr, Fe and Co too low in energy beside many of their compounds, so one that has been made can seem unstable, most of all where that element is among its competing phases. In our tests, the formation energies of CoSb, Co₂P, Zr₂Co, HfCo₂, FeGe, FeSi and Cr₃Si lay about 0.1 to 0.2 eV per atom above measured ones, but those of Pt's alloys with Cr or Fe (CrPt₃, FePt, FePt₃ and Fe₃Pt) lay about as far below.", "r²SCAN can give a metal moments that are too large, or that the real one lacks, and can choose the wrong order."], "values": {"formation_energy_eV_per_atom": -0.166, "energy_above_hull_meV_per_atom": 53, "cohesive_energy_eV_per_atom": 4.86, "band_gap_eV": 0.0, "states_at_fermi_level_per_eV_per_atom": 0.42, "unenhanced_sommerfeld_coefficient_mJ_per_K2_per_mol_of_atoms": 0.99, "density_g_per_cm3": 8.37, "volume_Å3_per_atom": 11.38, "magnetic_order": "ferromagnetic", "kind_of_order_is_decided_in_this_method": true, "net_moment_μB_per_formula_unit": 4.7, "dimensions_of_bonding": 3, "is_polar": false, "nearest_neighbours_Å": {"Fe–Co": 2.42}, "neighbours": {"Fe1": "10 Co (7 at 2.45 and 3 at 2.85 Å) and 4 Fe (1 at 2.47 and 3 at 2.82 Å)", "Fe2": "7 Co (1 at 2.42, 3 at 2.45 and 3 at 2.46 Å) and 7 Fe (1 at 2.51 and 6 at 2.82 Å)", "Fe3": "7 Co (1 at 2.43, 3 at 2.44 and 3 at 2.86 Å) and 7 Fe (3 at 2.48, 1 at 2.51 and 3 at 2.82 Å)", "Co1": "10 Fe (7 at 2.44 to 2.46 and 3 at 2.86 Å) and 4 Co (1 at 2.46 and 3 at 2.84 Å)", "Co2": "7 Fe (1 at 2.42, 3 at 2.45 and 3 at 2.85 Å) and 7 Co (4 at 2.47 and 3 at 2.82 Å)", "Co3": "7 Fe (1 at 2.43 and 6 at 2.45 Å) and 7 Co (1 at 2.47, 3 at 2.82 and 3 at 2.84 Å)"}, "lowest_mixture_of_other_formulas": [{"formula": "Fe9Co7", "space_group": "Pm-3m", "share_of_atoms": 0.533, "formation_energy_eV_per_atom": -0.205, "structure_is_from": "the Materials Project"}, {"formula": "Fe3Co4", "space_group": "I4/mmm", "share_of_atoms": 0.467, "formation_energy_eV_per_atom": -0.189, "structure_is_from": "Alexandria"}], "energy_above_that_mixture_meV_per_atom": 31}, "measured": ["Measured on FeCo (phase not stated): band gap 0 eV (metallic, no gap).", "Measured on FeCo (phase not stated): density 8031 kg/m³.", "Measured on FeCo (phase not stated): density 8031 kg/m³, or 8.031 g/cm³.", "Measured on CoFe (CsCl type (B2), Pm-3m): saturation moment per atom 2.35 μB (atomically ordered).", "Measured on CoFe (Pm-3m): saturation moment per atom 2.5 μB (0 K).", "Measured on Fe0.5Co0.5 (Pm-3m): saturation moment per atom 2.42 μB (magnetization).", "Measured on FeCo (Pm-3m): volume 11.66 Å³/atom (diffraction)."], "structure": {"cell": {"a": 4.004, "c": 9.836}, "sites": [["Fe", "2c", 0, 0, 0.1254], ["Fe", "2d", "1/3", "2/3", 0.2901], ["Fe", "2d", "1/3", "2/3", 0.5457], ["Co", "2c", 0, 0, 0.3748], ["Co", "2d", "1/3", "2/3", 0.0436], ["Co", "2d", "1/3", "2/3", 0.7924]], "relaxed_in": "r²SCAN", "before_relaxation": {"source": "a calculated one from the Alexandria database", "space_group": "P-3m1", "cell": {"a": 4.013, "c": 9.85}, "sites": [["Fe", "2c", 0, 0, 0.1234], ["Fe", "2d", "1/3", "2/3", 0.2911], ["Fe", "2d", "1/3", "2/3", 0.5432], ["Co", "2c", 0, 0, 0.3732], ["Co", "2d", "1/3", "2/3", 0.0468], ["Co", "2d", "1/3", "2/3", 0.7918]]}}, "notes_on_the_results": {"notes": ["The crystal lies 53 meV per atom above another structure of this formula, a measured one (COD 9004229) in space group Pm-3m. That structure has a formation energy of −0.219 eV per atom and 11.4 Å³ per atom, and is listed with 2 atoms in its primitive cell. On its own mesh of k-points, that structure's gap is zero in r²SCAN."]}, "run_times": {"relaxation_and_ground_state": ["The learned potential PET-OMat, first guess at the structure, which DFT may not use (12 atoms): 17 s on 4 vCPUs (AMD EPYC).", "r²SCAN single point, 26 runs (12 atoms): from 11 s (72 k-points, spin-polarised) to 93 s (243 k-points, spin-polarised, light settings) on 4 vCPUs (Intel Xeon), summing to 18 min.", "r²SCAN single point, 27 runs (spin-polarised): from 9 s (24 atoms, 144 k-points, light settings) to 1.8 min (24 atoms, 288 k-points) on 16 vCPUs, summing to 12 min.", "r²SCAN relaxation, 3 runs (spin-polarised): from 17 s (12 atoms, 400 k-points, 6 steps) to 38 s (24 atoms, 162 k-points, 5 steps) on 16 vCPUs (Intel Xeon), summing to 75 s.", "r²SCAN single point, with its SCF unconverged (12 atoms, 243 k-points, spin-polarised, light settings): 7.6 min on 4 vCPUs (Intel Xeon).", "r²SCAN single point (12 atoms, 243 k-points, spin-polarised, light settings): 2.2 min on 16 vCPUs (Intel Xeon).", "r²SCAN single point with band energies (12 atoms, 576 k-points, bands at 206 k-points, spin-polarised): 36 s on 16 vCPUs (Intel Xeon).", "Together these used 5.9 vCPU-hours."]}}